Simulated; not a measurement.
{"formula": "Yb2O2(CN2)", "space_group": "P-3m1", "property": "lattice thermal conductivity", "of": {"temperature_K": 600}, "method": {"name": "the phonons' Boltzmann equation with three-phonon, four-phonon and isotope scattering but none by spins, and wave-like tunnelling between branches, on forces from r²SCAN", "program": "The DFT code, phono3py 4.13 and FourPhonon 1.3, with our own scripts for the force constants", "known_error": "In our test of r²SCAN near 300 K on 7 crystals with such strongly damped phonons, it was typically a factor of 1.4 from the measured value, and mostly too low. None of those was a metal or a magnet, or held hydrogen."}, "notes": ["The crystal is taken as perfectly ordered, and any mixing of its elements on one kind of site, as in a solid solution, would usually lower the conductivity, and greatly if their masses differ widely.", "The conductivity is a mean over directions, for the perfect lattice as it is at 0 K, whether or not that survives to this temperature.", "The force constants were fitted to the forces in 114 randomly displaced supercells, with Born charges found by perturbation theory with PBEsol+U, on the crystal as relaxed in that, with a U of 5.4 eV on Yb.", "The forces are those of the ferromagnetic state that was calculated, at 0 K. Heat that the spins carry is left out, and so is their scattering of phonons. That scattering would lower the lattice's part, above all where the spins are disordered. In our test at 300 K, MnF₂, MnO and MnTe, and NiO and Fe₂O₃ with a U, came out at 0.7 to 1.4 times their measured conductivities, but Cr₂O₃ at 3.4 times.", "The strongest bonds set the cubic forces' share, which says little of a loosely held atom.", "The carriers' medians are weighted by the heat that each mode carries, and that of the free path needn't be the product of the other two. These medians follow whichever modes still carry the heat, so more scattering can raise them.", "Branches are counted from the lowest at each wavevector.", "The phonons' mesh has 1,575 wavevectors, and a listed mode's share of the heat is that of all its equivalent wavevectors together. The modes nearest Γ also stand for the longer waves that the mesh misses, so their shares, and those of the lowest frequencies, depend on the mesh. The four-phonon rates are sampled at random, so the lifetime and share of a mode that is scattered mostly that way can be far off.", "Tunnelling between branches is in the conductivity, and is left out of the shares of the heat and of the medians.", "The heat capacity and the diffusivity too are the vibrations' alone.", "Wavevectors q are in the reciprocal axes of the conventional cell.", "The values leave out spin–orbit coupling.", "The remaining notes are on the crystal's structure and ground state.", "r²SCAN binds trivalent Yb too weakly, by about 0.6 eV for each Yb atom beyond its usual error, and divalent YbCl₂ by 0.4, in our tests against measurement. It also puts Yb's filled 4f levels too high, which narrows the gap of a compound of divalent Yb or closes it.", "Beside the open 4f shell of trivalent Ce, Eu or Yb, the gap in r²SCAN usually opens at the 4f levels, and was 4 to 8 times too narrow in our tests on five oxides.", "r²SCAN can choose the wrong magnetic order, or give one to a crystal that really has none."], "caution": "Some of these results are doubtful; see the notes after them.", "values": {"conductivity_W_per_m_K": 3.7, "conductivity_by_axis_W_per_m_K": {"a": 4.4, "b": 4.4, "c": 2.5}, "isotopically_pure_conductivity_W_per_m_K": 3.7, "conductivity_in_100_nm_grains_W_per_m_K": 3.2, "conductivity_by_axis_within_one_100_nm_grain_W_per_m_K": {"a": 3.6, "b": 3.6, "c": 2.2}, "frequency_below_which_heat_is_carried_in_100_nm_grains_cm-1": {"50%": 83, "90%": 177}, "percent_of_heat_by_the_lowest_three_branches_in_100_nm_grains": 71, "lattice_thermal_diffusivity_mm2_per_s": 1.3, "isochoric_heat_capacity_MJ_per_m3_K": 2.76, "heat_carriers": {"median_free_path_nm": 11, "median_speed_km_per_s": 2.5, "median_lifetime_ps": 4.1, "percent_of_heat_capacity_that_carries_half_the_heat": 2.5}, "frequency_below_which_heat_is_carried_cm-1": {"50%": 74, "90%": 166}, "percent_of_heat_by_frequency_cm-1": {"0 to 50": 28, "50 to 100": 40, "100 to 150": 19, "150 to 200": 6, "200 to 250": 1, "250 to 300": 1, "300 to 350": 0, "350 to 400": 0, "over 400": 5}, "percent_of_heat_by_branch": {"1": 24, "2": 24, "3": 28, "4": 7, "5": 8, "6": 3, "7 to 21": 7}, "modes_that_carry_the_most_heat": [{"branch": 3, "at": "q = (1/15, 0, 0)", "equivalent_wavevectors": 6, "frequency_cm-1": 37, "speed_km_per_s": 5.1, "lifetime_ps": 25, "percent_of_heat": 6.4}, {"branch": 1, "at": "q = (1/15, 0, 0)", "equivalent_wavevectors": 6, "frequency_cm-1": 9, "speed_km_per_s": 1.9, "lifetime_ps": 67, "percent_of_heat": 2.3}, {"branch": 2, "at": "q = (1/15, 0, 0)", "equivalent_wavevectors": 6, "frequency_cm-1": 20, "speed_km_per_s": 2.8, "lifetime_ps": 20, "percent_of_heat": 1.5}, {"branch": 3, "at": "q = (1/15, 1/15, 1/7)", "equivalent_wavevectors": 12, "frequency_cm-1": 64, "speed_km_per_s": 4.5, "lifetime_ps": 5.2, "percent_of_heat": 1.5}, {"branch": 3, "at": "q = (0, 1/15, 1/7)", "equivalent_wavevectors": 6, "frequency_cm-1": 42, "speed_km_per_s": 4.2, "lifetime_ps": 9.3, "percent_of_heat": 1.4}, {"branch": 3, "at": "q = (1/15, 0, 1/7)", "equivalent_wavevectors": 6, "frequency_cm-1": 42, "speed_km_per_s": 4.4, "lifetime_ps": 7.8, "percent_of_heat": 1.3}, {"branch": 3, "at": "q = (1/15, 1/15, 0)", "equivalent_wavevectors": 6, "frequency_cm-1": 62, "speed_km_per_s": 4.8, "lifetime_ps": 7.6, "percent_of_heat": 1.3}, {"branch": 2, "at": "q = (1/15, 1/15, 1/7)", "equivalent_wavevectors": 12, "frequency_cm-1": 36, "speed_km_per_s": 2.8, "lifetime_ps": 12, "percent_of_heat": 1.2}], "heat_capacity_weighted_anharmonic_linewidth_percent_of_frequency": 5.8, "that_linewidth_without_four_phonon_scattering_percent": 3.4, "cubic_forces_at_classical_thermal_displacements_percent_of_harmonic": 22, "four_phonon_percent_of_heat_carrying_phonons_scattering": 21, "tunnelling_percent_of_conductivity": 10}, "structure": {"cell": {"a": 3.638, "c": 8.073}, "sites": [["Yb", "2d", "1/3", "2/3", 0.3226], ["C", "1a", 0, 0, 0], ["O", "2d", "1/3", "2/3", 0.6025], ["N", "2c", 0, 0, 0.1519]], "relaxed_in": "r²SCAN", "starting_structure": "a calculated one from the Materials Project"}, "ground_state": {"method": "r²SCAN", "program": "dft", "energy_above_hull_meV_per_atom": 0, "magnetic_order": "ferromagnetic", "kind_of_order_is_decided_in_this_method": false}, "notes_on_the_results": {"notes": ["The conductivity would be 40% higher without four-phonon scattering, and 3% lower in the relaxation-time approximation.", "Our own correction for the longest sound waves, which phono3py's mesh samples poorly, gives 7% of the conductivity.", "The grains' walls are taken to scatter every phonon. The conductivity in grains includes 0.39 W/(m K) of tunnelling, which was calculated again with the walls' scattering added to the modes' widths. The values by axis within one grain include tunnelling.", "Tunnelling isn't calculated again for the mean values without four-phonon scattering and with one isotope of each element, but is held at 0.39 W/(m K).", "By the fitted force constants, the lowest optical mode at Γ is 94 cm⁻¹, moving the atoms mostly perpendicular to c, with 90% of its kinetic energy on Yb; and the lowest mode of the waves that double the cell, at A, is 14 cm⁻¹, moving the atoms mostly perpendicular to c, with 84% of its kinetic energy on Yb. Under 40 cm⁻¹ the fit can be off by tens of cm⁻¹, and can hide a weak instability. A mode can be low because its atoms are heavy, so these shares needn't show which atom is held most loosely.", "At 600 K its phonons are strongly damped. Heat then also shifts their frequencies, which is left out, and can change the value by a third or more.", "In its harmonic spectrum, by frozen waves, a mode at Γ or on the zone's boundary is too soft, beside the calculation's noise, to be sure of its frequency or that it's real.", "The remaining notes are on the crystal's structure and ground state.", "The magnetic order is undecided, since the lowest states are too close to rank with confidence.", "The gap depends on the order: in r²SCAN and on the same k-points, another state, with opposed spins and no net moment, has a gap that is 0.11 eV wider."]}, "run_times": {"this_property": ["Drawing of randomly displaced supercells: 1 s on 4 vCPUs (AMD EPYC).", "r²SCAN single point, 118 runs (spin-polarised): from 18 s (21 atoms, 48 k-points) to 2.0 min (35 atoms, 96 k-points) on 16 vCPUs, summing to 99 min.", "PBEsol+U single point, 5 runs (7 atoms, spin-polarised): from 4 s (75 k-points, light settings) to 20 s (500 k-points) on 4 vCPUs (AMD EPYC), summing to 46 s.", "PBEsol+U search for the lowest filling of the orbitals, 2 runs (7 atoms, 36 k-points, spin-polarised, light settings): 3 to 20 s each on 4 vCPUs (AMD EPYC).", "PBEsol+U relaxation (7 atoms, 144 k-points, spin-polarised, 5 steps): 28 s on 4 vCPUs (AMD EPYC).", "PBEsol+U single point with band energies, 4 runs (7 atoms, 500 k-points, spin-polarised): from 18 s (bands at 21 k-points) to 29 s (bands at 70 k-points) on 4 vCPUs (AMD EPYC), summing to 90 s.", "PBEsol+U DFPT permittivity and Born charges with their ground state (7 atoms, 243 k-points, 400-point k-mesh for the field's response in a reduced basis, 1,176-point k-mesh for the sum of the electric susceptibility, spin-polarised): 1.9 min on 16 vCPUs (AMD EPYC).", "phono3py and FourPhonon, phonon Boltzmann transport with three-phonon scattering and randomly sampled four-phonon processes, after a fit of force constants to given forces (7 atoms, 1,575 three-phonon q-points): 4.5 min on 16 vCPUs (AMD EPYC).", "Together these used 28 vCPU-hours."]}}